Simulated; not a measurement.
{"formula": "Sc2GeTe4", "space_group": "C2/m", "property": "point defect", "of": {"defect": "Te on Ge's site"}, "method": {"name": "r²SCAN+rVV10 supercell at one k-point, searched from several starting structures in PBEsol, corrected for its size, and set against HSE06's band edges", "program": "VASP 6.6.1, with our DFT code for the band edges and the permittivity, and pydefect 0.10.1 for the correction"}, "notes": ["Charges from +2 to −2 were calculated, in a supercell of 56 atoms whose images lie 11.0 Å apart. There, at one mean-value k-point, away from Γ, VASP relaxed 21 defect structures with PBEsol, and then, with r²SCAN+rVV10, the best at each charge that the defect held. A relaxation stops, often at its first step in the second functional, once it is predicted to gain under 4 meV more in the first or 8 meV in the second, and that gain is counted. One that runs out of steps may have up to 50 meV left. The size correction (after Kumagai and Oba) uses a static permittivity of 24 to 72 by axis.", "Only the nearest neighbours are listed, so longer bonds may be left out.", "The remaining notes are on the crystal's structure and ground state.", "With spin–orbit coupling a gap in r²SCAN+rVV10 is usually too narrow, so it needn't be nearer the real one than the gap without."], "caution": "Some of these results are doubtful; see the notes after them.", "values": {"host_band_gap_eV": 0.8, "stable_charges": [2, 0, -2], "further_charges_may_be_stable": true, "transition_levels": [{"charges": "+2/0", "above_valence_band_eV": 0.36, "below_conduction_band_eV": 0.44}, {"charges": "0/-2", "above_valence_band_eV": 0.55, "below_conduction_band_eV": 0.25}], "formation_energy_with_fermi_level_at_valence_band_top_eV": {"+2": 0.66, "+1": 1.08, "0": 1.39, "-1": 1.98, "-2": 2.48}, "formation_energy_with_fermi_level_in_mid_gap_eV": 1.39, "growth_for_these_energies": {"favours_the_defect": "most", "chemical_potentials_from_elements_at_0_K_eV": {"Te": 0.0, "Ge": -0.14}, "in_equilibrium_with": ["the phases into which the crystal would decompose, in its place", "elemental Te", "solid GeTe from Alexandria"]}, "opposite_growth": {"chemical_potentials_from_elements_at_0_K_eV": {"Te": -0.14, "Ge": 0.0}, "in_equilibrium_with": ["the phases into which the crystal would decompose, in its place", "elemental Ge", "solid GeTe from Alexandria"], "adds_to_formation_energy_eV": 0.28}, "capture_of_a_carrier": {"charge_before": 1, "captures": "hole", "zero_phonon_line_eV": 0.42, "relaxation_energy_eV": 0.23, "mean_phonon_energy_meV": 18, "huang_rhys_factor": 12.6, "classical_barrier_to_nonradiative_capture_eV": 0.04, "emission_peak_if_radiative_eV": null, "emission_width_at_300_K_eV": null}}, "structure": {"cell": {"a": 15.418, "b": 4.139, "c": 7.21, "beta": 116.27}, "sites": [["Sc", "4i", 0.2596, 0, 0.2782], ["Ge", "2a", 0, 0, 0], ["Te", "4i", 0.1211, 0, 0.4554], ["Te", "4i", 0.3653, 0, 0.0242]], "relaxed_in": "r²SCAN+rVV10", "starting_structure": "a calculated one from the Alexandria database"}, "ground_state": {"method": "r²SCAN+rVV10", "program": "our DFT code", "energy_above_hull_meV_per_atom": 52, "magnetic_order": "none"}, "notes_on_the_results": {"notes": ["Aligned by the mean electrostatic potential, HSE06's valence-band top lies 0.12 eV below r²SCAN+rVV10's, and its conduction-band bottom 0.21 eV above r²SCAN+rVV10's, whose gap is 0.47 eV with the supercell's settings. These values leave out spin–orbit coupling, which narrows the ground state's gap by 0.12 eV. Unless it is said below, a deep level stays put while those edges move, so its depth changes by that edge's shift.", "The level (+2/0) takes more than one electron at once, but there the charge +1 lies 0.06 eV higher, so near that a negative U isn't shown. The level (0/−2) takes more than one electron at once, but there the charge −1 lies 0.04 eV higher, so near that a negative U isn't shown.", "At a charge of +2, it has 6 Te at 3.02 to 3.06 Å and 2 Sc at 3.67 Å, where Ge had 6 Te at 2.99 Å and 2 Sc at 3.60 Å. At a charge of 0, it has 1 Sc at 2.78 Å and 3 Te at 2.88 to 2.97 Å, where Ge had 6 Te at 2.99 Å and 2 Sc at 3.60 Å (of which 1 Sc is now 4.20 Å away and 3 Te are now 3.47 Å away), and lies 0.7 Å off the site. At a charge of −2, it has 1 Te at 2.69 Å, 1 Ge at 2.78 Å and 1 Sc at 2.98 Å, where Ge had 6 Te at 2.99 Å and 2 Sc at 3.60 Å (of which 1 Sc is now 4.21 Å away and 5 Te are now 3.33 to 4.16 Å away), and lies 1.2 Å off the site, and one Te atom has moved 0.9 Å away from the defect's site, and two Te have formed a bond of 3.22 Å.", "These energies put the crystal 52 meV per atom above its competing phases of other formulas, so it is taken as level with them, which narrows the chemical potentials' range or fixes them.", "At a charge of +1 the defect can capture a hole from the valence-band top, which frees 0.42 eV. The atoms then move, by 3.4 amu^½ Å in mass-weighted distance, and give 0.23 eV to phonons, so the emission peaks at 0.19 eV. Of that relaxation, 0.04 eV is the correction for the cell's size, mostly for the ions' polarisation beyond it. The motion and its forces are only those within the cell. By the forces that set off that motion, the phonons' mean energy is 18 meV, and so the Huang–Rhys factor is 13. That makes the band 0.15 eV wide at half its height in the cold, and 0.26 eV at 300 K. The two states' parabolas cross 0.04 eV up, which is the classical barrier to capture without light. Any error in HSE06's gap passes into these energies. This capture is at the level (+2/+1), 0.42 eV above the valence-band top and 0.38 eV below the conduction-band bottom. That isn't among the levels above, since the state at a charge of +1 misses being stable by 0.06 eV where it comes nearest. In that state, with one unpaired electron and 35% of the atoms' spin on one Te, it has 6 Te at 3.03 to 3.18 Å and 2 Sc at 3.63 Å, where Ge had 6 Te at 2.99 Å and 2 Sc at 3.60 Å. Stiff modes rule the phonons' mean energy, so the Huang–Rhys factor is a lower bound. By these energies so much of what the capture frees goes to phonons that it would hardly give light, so its peak and width are only for information. In our tests in GaN, this method's emission peaks were 0.15 to 0.9 eV too low.", "That near the conduction-band bottom, and at so high a charge, (0/−2) may not lie in the gap at all, given the error of the correction for the cell's size.", "No growth is in equilibrium with so unstable a crystal. Its own atoms' chemical potentials are on average 0.05 eV higher than those that are used, and one element's may be many times that, which would shift the formation energies, but not the levels.", "The remaining notes are on the crystal's structure and ground state.", "In r²SCAN+rVV10, a gap as narrow as this crystal's is often half the real one, or less."], "on_the_method": {"known_error": "This sort of defect wasn't checked systematically, but donors' levels deeper than 0.1 eV were 0.4 eV from measured ones on average, and anion vacancies' 0.6 eV; formation energies were 0.5 eV off for Schottky and Frenkel pairs, nearly all in halides, and a like calculation of neutral oxygen vacancies was 0.8 eV off."}}, "run_times": {"this_property": ["Our DFT code, r²SCAN single point, 2 runs (7 atoms): 8 s (48 k-points) and 14 s (200 k-points) on 4 vCPUs.", "Our DFT code, r²SCAN single point with band energies, 3 runs (7 atoms, 135 k-points): from 15 s (bands at 205 k-points) to 39 s (bands at 52 k-points) on 4 vCPUs, summing to 74 s.", "Our DFT code, HSE06 single point with band energies (7 atoms, 80 k-points, bands at 5 k-points): 1.9 min on 16 vCPUs (AMD EPYC).", "Our DFT code, r²SCAN single point with band energies (7 atoms, 108 k-points, bands at 4 k-points): 11 s on 4 vCPUs (AMD EPYC).", "Our DFT code, r²SCAN DFPT Γ-point phonons, permittivity and Born charges with their ground state (7 atoms, 135 k-points, 525-point k-mesh for the density and further k-points of its own for the field's response): 1.7 min on 16 vCPUs (Intel Xeon).", "pydefect, finite-size charge corrections, 20 runs: 2 to 3 s each on 4 vCPUs (AMD EPYC), summing to 45 s.", "Its runs, timed or not, include those on the perfect crystal, and any on an element, but not those behind its hull of competing phases."]}}